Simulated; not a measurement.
{"formula": "PtZn2Ga", "space_group": "P6_3/mmc", "property": "surface energy and work function", "of": {"face": "(1 0 -1 2)", "termination": "PtZn, with Zn2Ga2 at 0.88 Å beneath it as cut"}, "method": {"name": "r²SCAN on a slab", "program": "dft", "known_error": "In our r²SCAN tests, work functions were 0.2 eV too low on average and up to 0.7 (37 faces of 16 crystals), and five elements' mean surface energies within 21% of measurement; compounds' are untested."}, "notes": ["The surface stress is rough: in our test on one face of a metal, it went from 0.8 to 1.9 N/m with the mesh and the thickness.", "The cut breaks 17.3 Pt–Zn (2.61 to 2.82 Å), 13.0 Zn–Ga (2.82 Å), 8.7 Zn–Zn (2.73 to 2.80 Å) and 4.3 Pt–Ga (2.45 Å) bonds per nm², for the two new faces together.", "The slab is bare and stoichiometric. A learned potential (PET-OMat) chose its cut and starting positions, from which r²SCAN relaxed it. A reconstruction may have been missed, and no other thickness was tried.", "The values leave out spin–orbit coupling."], "values": {"surface_energy_J_per_m2": 1.05, "work_function_eV": 4.45, "tensile_surface_stress_averaged_over_directions_N_per_m": 1.9, "outer_atoms_move_out_from_slab_middle_A": {"Zn": -0.46, "Pt": -0.34}}, "structure": {"cell": {"a": 4.242, "c": 8.019}, "sites": [["Pt", "2c", "1/3", "2/3", 0.25], ["Zn", "4f", "1/3", "2/3", 0.5755], ["Ga", "2b", 0, 0, 0.25]], "relaxed_in": "r²SCAN", "starting_structure": "a calculated one from the Alexandria database", "slab": {"atoms": 32, "thickness_A": 10.8, "surface_cell": {"a": 4.24, "b": 10.88, "gamma": 90.0}}}, "ground_state": {"method": "r²SCAN", "program": "dft", "energy_above_hull_meV_per_atom": 2, "magnetic_order": "none"}, "run_times": {"this_property": ["The learned potential PET-OMat, first guess at the structure, which DFT may not use (8 atoms): 10 s on 4 vCPUs (AMD EPYC).", "The learned potential PET-OMat, screening and relaxations of candidate slabs, 3 runs (at most 112 atoms): from 34 s (1 face) to 7.2 min (13 faces) on 16 vCPUs, summing to 8.8 min.", "r²SCAN relaxation in a fixed cell, 3 runs (cell with vacuum): from 7 s (16 atoms, 81 k-points, 5 steps) to 2.3 min (32 atoms, 36 k-points, 8 steps) on 16 vCPUs, summing to 2.7 min.", "r²SCAN single point, 2 runs (cell with vacuum): 36 s (24 atoms, 91 k-points) and 61 s (32 atoms, 65 k-points) on 16 vCPUs (Intel Xeon).", "r²SCAN single point, 4 runs: from 15 s (8 atoms, 1,521 k-points) to 71 s (8 atoms, 1,560 k-points) on 4 vCPUs (Intel Xeon), summing to 2.5 min.", "Together these used 3.7 vCPU-hours.", "These runs were for 3 cuts of its faces together."]}}